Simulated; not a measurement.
{"formula": "Sr3Fe2MoO9", "space_group": "C2/m", "property": "refractive index and optical absorption", "method": {"name": "r²SCAN+U by independent particles, moved to HSE06's gap, without excitons, local fields, phonons or spin–orbit coupling", "program": "dft", "known_error": "We have no test on magnets, and in our tests on 54 other crystals with direct gaps over 1.2 eV, it missed the refractive index measured below the gap by 3% on average."}, "notes": ["In a magnet one shift for all transitions is crude, and those within an ion's own shell, which colour many such crystals, are missing.", "The onsets share the error of HSE06's gap. In our tests on 44 magnetic insulators of 3d metals, HSE06 missed the measured gap, mostly an edge of absorption, by 0.7 eV on average, and was usually too wide.", "The remaining notes are on the crystal's structure and ground state.", "In our tests on oxides, the gap in r²SCAN with a U missed measured ones by 0.5 eV on average, and was about as often too wide as too narrow.", "r²SCAN+U can choose the wrong magnetic order, or give one to a crystal that really has none."], "caution": "Some of these results are doubtful; see the notes after them.", "values": {"refractive_index_at_long_wavelengths": 2.29, "electronic_permittivity": 5.25, "refractive_index_at_589_nm": 2.44, "refractive_index_at_589_nm_by_polarisation": {"along b": 2.42, "nearly perpendicular to the ab plane": 2.44, "at 3° from a": 2.46}, "birefringence_at_long_wavelengths": 0.022, "birefringence_at_589_nm": 0.038, "abbe_number": null, "onset_of_direct_absorption_at_1_per_μm_eV": 2.81, "onset_above_band_gap_eV": 0.49, "onset_of_direct_absorption_at_10_per_μm_eV": 3.42, "direct_absorption_at_589_nm_per_μm": 0, "efficiency_of_an_ideal_solar_cell_0.5_μm_thick_by_direct_absorption_percent": 8.3}, "structure": {"cell": {"a": 17.563, "b": 7.934, "c": 5.549, "beta": 108.28}, "sites": [["Sr", "4g", 0, 0.2345, 0], ["Sr", "8j", 0.1598, 0.2417, 0.6571], ["Fe", "2c", 0, 0, 0.5], ["Fe", "2d", 0, 0.5, 0.5], ["Fe", "4i", 0.164, 0, 0.1633], ["Mo", "4i", 0.3325, 0, 0.8351], ["O", "4h", 0, 0.2555, 0.5], ["O", "4i", 0.0777, 0, 0.3046], ["O", "4i", 0.094, 0, 0.8226], ["O", "4i", 0.2424, 0, 0.5354], ["O", "4i", 0.2662, 0, 0.0486], ["O", "4i", 0.4017, 0, 0.6267], ["O", "4i", 0.4257, 0, 0.1281], ["O", "8j", 0.1699, 0.2583, 0.1692]], "relaxed_in": "r²SCAN+U (U = 2.5 eV on Fe and 2.7 eV on Mo)", "starting_structure": "a calculated one from the Materials Project"}, "ground_state": {"method": "r²SCAN+U", "program": "dft", "energy_above_hull_meV_per_atom": 1, "magnetic_order": "antiferromagnetic"}, "notes_on_the_results": {"notes": ["Every transition is moved up by 0.79 eV, which makes the least direct gap 2.32 eV, as in HSE06. That is also its band gap.", "The transition across r²SCAN+U's least direct gap is weak: its Kane energy 2|p|²/m is 0.08 eV, as a mean over polarisations. That is summed over the 2 transitions within about 0.03 eV of the lowest. The first transition at that point whose mean Kane energy is 1 eV or more lies 1.68 eV higher.", "Direct absorption that is under 1 per μm, but can still matter in a thick piece, begins at the least direct gap of 2.32 eV.", "Some polarisation reaches 1 per μm at 2.35 eV, but from 2.45 to 2.74 eV none does, and only at 2.83 eV do they all. The first polarisation lies at 48° from a and the last nearly perpendicular to the bc plane, 36° apart. In between, the strongest absorption falls back to 0.32 per μm, at 2.66 eV.", "Up to 9 eV, the mean ε₂, smoothed by 0.1 eV, has a peak of 9.1 at 5.1 eV.", "The mean index rises by 0.1393 from 656 to 486 nm, for an Abbe number of 10.3, which doesn't count, since the crystal absorbs at or near those wavelengths.", "Sunlight (AM1.5G) offers 8.6 mA/cm² above the band gap of 2.32 eV, of which a film 500 nm thick on a mirror, with no reflection at its front, absorbs 4.5. With only the radiative loss of a perfect absorber with that gap, a film's efficiency would be 8.3%.", "A weaker band lies below the main absorption, and the onset at 1 per μm may be either's."]}, "run_times": {"this_property": ["HSE06 single point with band energies (60 atoms, 8 k-points, bands at 4 k-points, spin-polarised): 94 s on 32 vCPUs (AMD EPYC).", "r²SCAN+U single point with independent-particle optics (60 atoms, 60 k-points, 30-point k-mesh for the optics, 544 bands, k·p interpolation between the k-points, spin-polarised): 4.7 min on 16 vCPUs (AMD EPYC).", "r²SCAN+U single point with independent-particle optics (60 atoms, 60 k-points, 1 k-point for the optics, 202 empty bands, spin-polarised): 4.5 min on 16 vCPUs (AMD EPYC).", "Together these used 3.3 vCPU-hours."]}}